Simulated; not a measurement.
{"formula": "Sc4CuAu3", "space_group": "R-3m", "property": "optical response and colour of a metal", "method": {"name": "r²SCAN", "program": "dft", "known_error": "In our tests on 21 metals, its reflectance near 633 nm missed the measured one by 4 percentage points in the median, but by 19 to 28 in copper, TiN and AuAl₂, and in an earlier test by 38 in VN."}, "notes": ["The spectrum is that of independent particles, without local fields or spin–orbit coupling. The free electrons' damping isn't calculated, but taken as 0.1 eV. The transitions between bands are smeared by 0.1 eV, and their lifetimes, which would smooth peaks and dips, are left out.", "A reflectance is a flat surface's at normal incidence, and the colour is that of its mirror reflection in daylight. They and ε are means over polarisations. The film is free-standing and has that mean ε, and the sunlight is AM1.5G. The sphere is far smaller than the wavelength, and a value for a range is a mean over photon energy. The dip is the lowest clear local minimum from 390 to 750 nm, and its place is only rough.", "r²SCAN puts the filled d bands of Au too high, so any transitions from them begin too low, in a true metal by some tenths of an eV.", "The lowest plasmon is taken as the first energy at which ε₁ rises through zero with an ε₂ under 2, or under 5 if that zero is sharp. The strongest peak of energy loss can lie far higher. Over 8 eV ε₁ often grazes zero, so the plasmon can be many eV wide, and another zero could have counted. Its energy hasn't been tested against measurement."], "values": {"unscreened_plasma_energy_of_free_electrons_eV": 4.74, "least_unscreened_plasma_energy_over_polarisations_eV": 4.52, "polarisation_of_plasmon_and_onset": "none, as they are those of the mean ε", "lowest_plasmon_eV": 12.17, "interband_onset_eV": null, "reflectance_percent": {"450 nm": 28, "550 nm": 30, "633 nm": 49, "650 nm": 52}, "permittivity_at_633_nm": {"ε1": -3.3, "ε2": 6.0}, "dip_in_reflectance": {"wavelength_nm": 500, "reflectance_percent": 25}, "interband_ε2": {"0.5 eV": 84, "0.75 eV": 30, "1 eV": 12, "1.25 eV": 6.9, "1.5 eV": 6.6, "2 eV": 5.5, "3 eV": 7.7, "5 eV": 7.9}, "plasmonic_quality_−ε1/ε2_at_633_nm": 0.55, "colour_CIELAB": {"L*": 64, "a*": 17, "b*": 8, "C*": 18}, "sunlight_absorbed_by_an_opaque_piece_percent": 41, "daylight_through_a_10_nm_film_percent": 59, "width_of_hyperbolic_range_eV": 0.0, "absorption_of_a_small_sphere_in_water_um2_per_um3": {"400 to 700 nm": 26, "700 to 1350 nm": 9.1}, "mean_interband_ε2_from_800_to_2500_nm": 22}, "structure": {"cell": {"a": 4.734, "c": 23.322}, "sites": [["Sc", "6c", 0, 0, 0.1237], ["Sc", "6c", 0, 0, 0.3743], ["Cu", "3a", 0, 0, 0], ["Au", "3b", 0, 0, 0.5], ["Au", "6c", 0, 0, 0.2543]], "relaxed_in": "r²SCAN", "starting_structure": "a calculated one from the Alexandria database"}, "ground_state": {"method": "r²SCAN", "program": "dft", "energy_above_hull_meV_per_atom": 6, "magnetic_order": "none"}, "notes_on_the_results": {"notes": ["The free electrons' plasma energy is 4.74 eV (4.9 across c and 4.5 along c). The mean ε₁ first rises through zero at 2.24 eV, but with an ε₂ of 4.9 that is too damped to count as a plasmon. With such a loss a zero counts only if its width is under a fifth of its energy, and this one's width is 0.84 eV. The lowest zero that is sharp, or has little loss, is the plasmon at 12.17 eV.", "Up to 8 eV, the mean ε₂ of the transitions between bands has a local peak of 13 at 5.7 eV. It is already over 1 at 0.3 eV, the lowest energy that is looked at, so no onset is given. A clear window, in which it stays under 1 just above the plasmon, is looked for only where the plasmon lies under 5 eV.", "Between 0.5 and 5 eV, a small sphere of it in water absorbs with its most prominent peak at 2.08 eV, where its cross-section for each volume is 38 μm² per μm³ and ε is −2.0 + 5.3i for the polarisation that absorbs most. The sphere's plasmon needs ε₁ near −3.5 and a small ε₂."]}, "run_times": {"this_property": ["r²SCAN single point with independent-particle optics (8 atoms, 500 k-points, 126 bands, k·p interpolation between the k-points): 1.9 min on 4 vCPUs (AMD EPYC)."]}}